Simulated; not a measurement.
{"formula": "Tm2S3", "space_group": "Ia-3", "property": "the band gap in the modified Becke–Johnson potential, a semilocal stand-in for a hybrid", "method": {"name": "the mBJ potential, starting from the crystal as relaxed in r²SCAN", "program": "VASP 6.6.1", "run_in": "mBJ", "in_general": "Tran and Blaha's potential (2009) is made for gaps. It is self-consistent on the ground state's structure and magnetic order, without spin–orbit coupling. In our tests against measured gaps, it erred by 0.2 eV without bias for 29 common s–p semiconductors, where r²SCAN was 0.55 too low. mBJ averaged 0.7 too low for wide-gap insulators, 0.4 for empty d shells and 1.3 for copper(I). Open d shells can be far off. VASP gives the potential and its levels, and our own scripts find the band edges.", "caveats": ["The authors of mBJ fitted its two parameters to the measured band gaps of 23 solids, and this crystal may have been among them.", "Our PAW files hold the 4f electrons of Tm in the core, as those of a trivalent ion, so its 4f moments and levels are left out unless a method treats that shell by name."]}, "structure": {"cell": {"a": 12.488}, "sites": [["Tm", "8a", 0, 0, 0], ["Tm", "24d", 0.2981, 0, 0.25], ["S", "48e", 0.0892, 0.1434, 0.6335]], "relaxed_in": "r²SCAN", "starting_structure": "a measured one from the Crystallography Open Database"}, "values": {"band_gap_in_mBJ_in_eV": 3.27, "excess_of_the_least_direct_gap_over_the_band_gap_in_mBJ_in_eV": 0}, "notes_on_the_results": {"notes": ["Band gap in mBJ, by VASP, on the structure that r²SCAN gave: 3.27 eV, direct, at Γ.", "The potential's strength c, which follows from the cell's mean of |∇ρ|/ρ, is 1.28. Becke and Johnson's own potential has c = 1.", "Band gap in r²SCAN itself, by our DFT code in the ground state: 2.64 eV, direct, at Γ."]}, "run_times": {"this_calculation": ["VASP, mBJ ground state and band-edge search (40 atoms, 3×3×3 k-mesh): 9.6 min on 16 vCPUs (Intel Xeon)."]}}